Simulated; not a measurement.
{"formula": "Ba2SmCu3O7", "space_group": "Pmmm", "property": "magnetic moments under pressure", "method": {"name": "r²SCAN, from cells of slightly less and more volume with the shape and atoms relaxed, at 0 K", "program": "our DFT code", "known_error": "In our tests of r²SCAN on three strongly magnetic metals, the net moment's fall with pressure was within 12% of the measured one in two of them, but three times too small in YFe₂, and in 29 crystals whose d ln m/d ln V was 1 or more, another meta-GGA found no magnetic order in half, and typically differed by a factor of two in the rest; none of those tests used our PAW files with 4f in the core."}, "notes": ["The remaining notes are on the crystal's structure and ground state.", "Sm is calculated as trivalent, with its 4f electrons held in the core, so their moment and levels are left out. Its PAW file is pslibrary's, regenerated with an added f projector that was set by agreement with VASP.", "Without a U, r²SCAN can turn an insulating oxide or halide with moments into a metal.", "r²SCAN can give a metal moments that are too large, or that the real one lacks, and can choose the wrong order."], "values": {"log_moment_slope_with_log_volume": 0.76, "hydrostatic_bulk_modulus_GPa": 123}, "structure": {"cell": {"a": 3.85, "b": 3.886, "c": 11.681}, "sites": [["Ba", "2q", 0, 0, 0.3191], ["Sm", "1a", 0, 0, 0], ["Cu", "1h", 0.5, 0.5, 0.5], ["Cu", "2t", 0.5, 0.5, 0.1494], ["O", "1d", 0.5, 0, 0.5], ["O", "2r", 0, 0.5, 0.1271], ["O", "2s", 0.5, 0, 0.1269], ["O", "2t", 0.5, 0.5, 0.342]], "relaxed_in": "r²SCAN", "starting_structure": "a measured one from the Crystallography Open Database"}, "ground_state": {"method": "r²SCAN", "program": "our DFT code", "energy_above_hull_meV_per_atom": 3, "magnetic_order_without_4f_moments": "antiferromagnetic"}, "notes_on_the_results": {"notes": ["With 2% less and more volume (steps of 0.02 in ln V), and the shape and atoms relaxed, in the same magnetic order, the pressure changes by +2.61 and −2.31 GPa, which is a bulk modulus of 123 GPa. Each 1% of volume changes a by 0.25%, b by 0.22% and c by 0.53%.", "The integral of the spin density's size, which is 0.09 μB per atom, changes by −1.56% when squeezed and by +1.47% when stretched, so d ln m/d ln V is 0.76."]}, "run_times": {"this_property": ["Our DFT code, r²SCAN relaxation in a fixed cell, 6 runs (26 atoms, 243 k-points, spin-polarised, 4 steps): 82 s to 2.0 min each on 16 vCPUs (AMD EPYC), summing to 10 min."]}}